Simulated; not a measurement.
{"formula": "Lu2NS", "space_group": "P6_3/mmc", "property": "optical response and colour of a metal", "method": {"name": "r²SCAN", "program": "dft", "known_error": "In our tests on 21 metals, its reflectance near 633 nm missed the measured one by 4 percentage points in the median, but by 19 to 28 in copper, TiN and AuAl₂, and in an earlier test by 38 in VN."}, "notes": ["The spectrum is that of independent particles, without local fields or spin–orbit coupling. The free electrons' damping isn't calculated, but taken as 0.1 eV. The transitions between bands are smeared by 0.1 eV, and their lifetimes, which would smooth peaks and dips, are left out.", "The lowest plasmon is taken as the first energy at which ε₁ rises through zero with an ε₂ under 2, or under 5 if that zero is sharp. The strongest peak of energy loss can lie far higher. Over 8 eV ε₁ often grazes zero, so the plasmon can be many eV wide, and another zero could have counted. Its energy hasn't been tested against measurement."], "structure": {"cell": {"a": 3.496, "c": 12.272}, "sites": [["Lu", "4f", "1/3", "2/3", 0.6024], ["N", "2a", 0, 0, 0], ["S", "2c", "1/3", "2/3", 0.25]], "relaxed_in": "r²SCAN", "starting_structure": "a calculated one from the Open Quantum Materials Database"}, "values": {"unscreened_plasma_energy_of_free_electrons_eV": 4.18, "least_unscreened_plasma_energy_over_polarisations_eV": 2.02, "polarisation_of_plasmon_and_onset": "across c", "lowest_plasmon_eV": 17.46, "interband_onset_eV": null, "reflectance_percent": {"450 nm": 27, "550 nm": 31, "633 nm": 35, "650 nm": 36}, "permittivity_at_633_nm": {"ε1": 7.0, "ε2": 7.3}, "interband_ε2": {"0.5 eV": 0.8, "0.75 eV": 0.08, "1 eV": 0.47, "1.25 eV": 1.5, "1.5 eV": 4.0, "2 eV": 7.3, "3 eV": 4.5, "5 eV": 4.2}, "colour_CIELAB": {"L*": 63, "a*": 0, "b*": 7, "C*": 7}, "sunlight_absorbed_by_an_opaque_piece_percent": 58, "daylight_through_a_10_nm_film_percent": 52, "width_of_hyperbolic_range_eV": 0.67, "absorption_of_a_small_sphere_in_water_um2_per_um3": {"400 to 700 nm": 19, "700 to 1350 nm": 13}, "mean_interband_ε2_from_800_to_2500_nm": 1.2}, "ground_state": {"method": "r²SCAN", "program": "dft", "energy_above_hull_meV_per_atom": 16, "magnetic_order": "none"}, "notes_on_the_results": {"notes": ["A reflectance is a flat surface's at normal incidence, and the colour is that of its mirror reflection in daylight. They and ε are means over polarisations. The film is free-standing, and the sunlight is AM1.5G. The sphere is far smaller than the wavelength, and a value for a range is a mean over photon energy.", "The crystal is so anisotropic that the film is calculated from the whole tensor of ε, and not from its mean. The film's value is the daylight that passes through flat grains which are much wider than the wavelength, averaged over all their orientations, for unpolarised light that falls face on. A single crystal 10 nm thick would pass 43 to 64%, depending on its orientation. A film whose grains are far smaller than its thickness would pass 47%, by Bruggeman's effective medium. We haven't tested either model of the grains against a measured film, and grains of a size between them can give a value outside both.", "The free electrons' plasma energy is 4.18 eV (4.9 across c and 2.0 along c). The plasmon is given for light polarised across c, where the crystal conducts best. That polarisation's ε₁ first rises through zero at 1.40 eV, but with an ε₂ of 3.8 that is too damped to count as a plasmon. With such a loss a zero counts only if its width is under a fifth of its energy, and this one's width is 0.41 eV. The lowest zero that is sharp, or has little loss, is the plasmon at 17.46 eV.", "Up to 8 eV, the mean ε₂ of the transitions between bands has local peaks of 11 at 2.3 eV, 5.7 at 3.8 eV and 7.1 at 5.7 eV. For light polarised across c, the ε₂ of the transitions between bands is already over 1 at 0.3 eV, the lowest energy that is looked at, so no onset is given. But it falls under 1 higher up. Counting only energies below 5 eV, it stays there longest from 0.48 eV, and that stretch ends at 1.23 eV. A clear window, in which it stays under 1 just above the plasmon, is looked for only where the plasmon lies under 5 eV.", "At 633 nm, by axis, ε is 0.52 + 5.6i across c and 20 + 11i along c. Depending on the polarisation, it reflects 31% across c and 44% along c, a contrast of 13 points.", "Between 0.5 and 5 eV, a small sphere of it in water absorbs with its most prominent peak at 1.25 eV, where its cross-section for each volume is 38 μm² per μm³ and ε is −3.7 + 2.4i for the polarisation that absorbs most. The sphere's plasmon needs ε₁ near −3.5 and a small ε₂.", "From 0.61 eV to 1.28 eV the crystal is hyperbolic: ε₁ is negative for one polarisation and positive for another, and in both larger in size than ε₂. The loss matters least at 0.87 eV, where ε is −22 + 3.6i across c and 9.4 + 1.3i along c. Its lower end is set by the positive ε₁, and just beyond it ε is 2.1 + 2.2i along c. Its upper end is set by the negative ε₁, and just beyond it ε is −2.5 + 2.7i across c."]}, "run_times": {"this_property": ["r²SCAN single point with independent-particle optics (8 atoms, 588 k-points, 122 bands, k·p interpolation between the k-points): 35 s on 4 vCPUs (AMD EPYC)."]}}